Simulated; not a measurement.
{"formula": "BaGeS3", "space_group": "P2_1/c", "property": "electric field gradients and quadrupole couplings", "method": {"name": "r²SCAN+rVV10", "program": "dft", "known_error": "In our tests on 74 crystals, 83 quadrupole couplings of various elements lay typically 10% from the measured ones, and within 25% four times in five, though small ones can be far off."}, "notes": ["The gradients are for atoms at rest. Vzz is the tensor's principal value of largest size. A coupling is the size of eQVzz/h, for the isotope's tabulated quadrupole moment Q (Stone, IAEA, INDC(NDS)-0833, 2021). A site's number counts its element's sites in the structure's order.", "The remaining notes are on the crystal's structure and ground state.", "A crystal with this formula and space group has been made, but this one began from another, predicted structure, and needn't have the same arrangement of atoms.", "The gap in r²SCAN+rVV10 is typically 20 to 30% too narrow, by our tests."], "caution": "Some of these results are doubtful; see the notes after them.", "values": {"sites": {"Ba": {"Vzz_1e21_V_per_m2": 4.96, "asymmetry": 0.4, "isotope": "137Ba", "quadrupole_coupling_size_MHz": 28.3, "highest_NQR_line_MHz": 14.5}, "Ge": {"Vzz_1e21_V_per_m2": -9.39, "asymmetry": 0.81, "isotope": "73Ge", "quadrupole_coupling_size_MHz": 44.5, "highest_NQR_line_MHz": 7.0}, "S1": {"Vzz_1e21_V_per_m2": 16.7, "asymmetry": 0.13, "Vzz_axis": "towards a neighbouring Ge", "isotope": "33S", "quadrupole_coupling_size_MHz": 27.9, "highest_NQR_line_MHz": 14.0}, "S2": {"Vzz_1e21_V_per_m2": 16.8, "asymmetry": 0.16, "Vzz_axis": "towards a neighbouring Ge", "isotope": "33S", "quadrupole_coupling_size_MHz": 28.2, "highest_NQR_line_MHz": 14.1}, "S3": {"Vzz_1e21_V_per_m2": -13.3, "asymmetry": 0.61, "Vzz_axis": "at 88° to its shortest bond (to Ge)", "isotope": "33S", "quadrupole_coupling_size_MHz": 22.4, "highest_NQR_line_MHz": 11.9}}}, "structure": {"cell": {"a": 7.46, "b": 10.92, "c": 6.703, "beta": 105.8}, "sites": [["Ba", "4e", 0.1849, 0.0826, 0.3262], ["Ge", "4e", 0.301, 0.694, 0.4599], ["S", "4e", 0.0585, 0.6866, 0.8859], ["S", "4e", 0.2358, 0.5042, 0.3892], ["S", "4e", 0.4962, 0.7209, 0.7889]], "relaxed_in": "r²SCAN+rVV10", "starting_structure": "a calculated one from the Open Quantum Materials Database"}, "ground_state": {"method": "r²SCAN+rVV10", "program": "dft", "energy_above_hull_meV_per_atom": 34, "magnetic_order": "none"}, "notes_on_the_results": {"notes": ["By Löwdin's projections, S1's p orbital along the axis of Vzz holds 1.27 electrons, and the two across it 1.71 each on average; S2's p orbital along the axis of Vzz holds 1.26 electrons, and the two across it 1.70 each on average; S3's p orbital along the axis of Vzz holds 1.78 electrons, and the two across it 1.40 each on average. These counts move charge from anions to cations, so they compare only between sites with like neighbours, and to about 0.03 electron. In our tests such counts followed large changes of a gradient, but not always those of about 10%.", "Where the asymmetry is near 1, Vzz's sign and axis say little.", "The remaining notes are on the crystal's structure and ground state.", "The crystal lies 34 meV per atom above another structure of this formula, one from the Materials Project in space group P2_1/c too but with its atoms arranged differently."]}, "run_times": {"this_property": ["r²SCAN+rVV10 single point with electric field gradients (20 atoms, 90 k-points): 16 s on 16 vCPUs (AMD EPYC).", "r²SCAN+rVV10 single point (20 atoms, 90 k-points): 18 s on 16 vCPUs (AMD EPYC).", "Together these used 9.1 vCPU-minutes."]}}